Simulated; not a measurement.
{"formula": "TiW3", "space_group": "Fm-3m", "property": "dilute substitutional solute", "of": {"solute": "Mn"}, "method": {"name": "r²SCAN supercell, relaxed in a fixed cell and corrected for its strain", "program": "dft", "known_error": "In pure non-magnetic metals, plain r²SCAN missed 22 measured heats of solution by 0.13 eV on average and up to 0.5, 32 changes of volume by 0.6 Å³ and up to 3.8, with transition metals' the worst, and 18 bindings with a vacancy by 0.07 eV and up to 0.2, and all three heats at saturation were 0.3 to 0.7 eV too high; no compound was checked."}, "notes": ["One atom of Mn took the place of one of W or Ti in a supercell of 64 atoms that repeats every 10.9 Å, and the atoms were relaxed in the fixed cell. Each of three unlike sites was calculated.", "No site between the atoms was calculated. Each relaxation kept its starting symmetry, so a lower form with less would have been missed. Zero-point motion and the entropy of vibrations are left out.", "An element's sites are numbered in the order in which the structure lists them.", "The values leave out spin–orbit coupling."], "caution": "The crystal's structure or ground state is in some doubt; see the notes after the results.", "structure": {"cell": {"a": 6.32}, "sites": [["Ti", "4a", 0, 0, 0], ["W", "4b", 0.5, 0.5, 0.5], ["W", "8c", 0.25, 0.25, 0.25]], "relaxed_in": "r²SCAN", "starting_structure": "an ordered model of a disordered alloy, made by putting other elements into a structure from the Materials Project or the Crystallography Open Database and relaxing it with the learned potential PET-OMat"}, "values": {"replaces": "W", "site": ["W", "8c", 0.25, 0.25, 0.25], "heat_of_solution_from_its_element_eV": 0.1, "chemical_potential_of_the_replaced_atom_for_that_heat_from_its_element_eV": -0.11, "heat_of_solution_at_saturation_eV": 0.34, "change_of_volume_Å3_per_solute_atom": -1.8, "solute_moment_μB": 3.1}, "ground_state": {"method": "r²SCAN", "program": "dft", "energy_above_hull_meV_per_atom": 35, "magnetic_order": "none"}, "notes_on_the_results": {"notes": ["Its heat of solution on W2 is 0.10 eV, counted from antiferromagnetic δ-Mn (space group Im-3m, lower in r²SCAN than its usual form). That is for the growth of the host that favours the solute most, with a chemical potential, counted from the element at 0 K, of −0.11 eV for W, in equilibrium with elemental Ti. It would be 0.63 eV on Ti and 0.88 eV on W1, in the growth that favours each. At saturation the heat on W2 is 0.34 eV, with chemical potentials, counted from the elements at 0 K, of −0.25 eV for Mn and −0.11 eV for W, in equilibrium with solid TiW₄ from our own calculations and solid TiMn (structure by analogy). That heat depends on how stable solid TiW₄ and solid TiMn really are, for which only a predicted structure was used. The higher that is, the less dissolves. The host lies 35 meV per atom above its competing phases, which set the chemical potentials. Its own atoms' are on average that much higher, and one element's may be several times that, which would shift the heats.", "Relaxing moves the nearest atoms: 4 Ti by 0.01 Å inwards on average; 10 W by under 0.01 Å on average. By the cell's stress and the host's bulk modulus, each atom of Mn would shrink the crystal by 1.8 Å³, or 11% of a mean atom's volume. The Mn has a moment of 3.07 μB. A real solute's may fluctuate or be screened, which this calculation can't show, and its size and heat depend on it. The cell has a net moment of 1.79 μB, along the solute's. The host's largest moments, up to 0.14 μB, are on 4 Ti at 2.7 Å from the solute's site.", "The remaining notes are on the crystal's structure and ground state.", "Another structure of this formula, one built by analogy with a form of TiMo₃, in space group Immm, lies 12 meV per atom below the crystal."]}, "run_times": {"this_property": ["Choice of a supercell: 2 s on 16 vCPUs (Intel Xeon).", "r²SCAN single point, 3 runs (4 atoms, 3,456 k-points): 7 to 8 s each on 4 vCPUs (AMD EPYC), summing to 23 s.", "r²SCAN single point, 6 runs (64 atoms): from 54 s (6×6×6 k-mesh) to 4.2 min (6×6×6 k-mesh, spin-polarised) on 16 vCPUs (AMD EPYC), summing to 9.8 min.", "r²SCAN relaxation in a fixed cell, 11 runs (64 atoms, 3×3×3 k-mesh): from 21 s (3 steps) to 2.4 min (spin-polarised, 6 steps) on 16 vCPUs (AMD EPYC), summing to 12 min.", "Together these used 5.8 vCPU-hours.", "Its runs, timed or not, include those on the perfect crystal, but not any shared ones behind its elements' energies and its competing phases."]}}